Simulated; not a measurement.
{"material": "amorphous SiO₂/largely crystalline HfO₂ with an oxide layer of 75% P and 25% Pr", "family": "dipole layers between amorphous silica and largely crystalline hafnia", "design": {"dopant": "P", "codopant": "Pr", "share": 25}, "added_cations_1e14_per_cm2": {"P": 5.44, "Pr": 1.81}, "method": "Learned potentials made this structure. NEP89 quenched the two films, and PET-MAD relaxed them, and then, with every mass set to 25 u, melted the middle of the stack at 5000 K, held it at 3200 K for 4.5 ps, cooled it to 1400 K in 9 ps and then to 100 K, and relaxed it. r²SCAN in our DFT code at 500 eV (PAW, Γ point, dipole correction) then relaxed it for up to 12 steps, towards 0.12 eV/Å. Atoms tagged 0 stayed where the potentials put them, and those tagged 2 moved as one body. The undoped stacks' and crystalline oxides' values were calculated beforehand in our DFT code, with the same PAW files. A threshold shift is the vacuum step of a blank, which is the same stack with a layer of HfO₂, less this stack's. The learned potential is poor for open 4f shells, so it melted La in place of Pr, and only the DFT relaxation tells the two apart. There Pr is trivalent, with its 4f electrons held in the core, so their levels are left out of the gap. In trials with P alone, no chain of bonds joined the silica to the hafnia in 3 of 16 cells. The shift of such a cell is that of two separate faces with the oxide between them, and not of a bonded gate stack.", "check_against_measurements": "This method missed its check: for six elements, differences between mean shifts were 0.32 V off, where 0.25 was allowed and predicting no change gives 0.44. That supports a large change's direction, and not its size. The other quantities are unchecked. No measured shift was compared for P. No measured shift was compared for Pr.", "limits": "There is no silicon channel, gate metal or fixed charge, and the layer was put at the interface by hand. The potentials have no explicit long-range electrostatics. PET-MAD's energies favour large dipoles more than r²SCAN's do, so it probably exaggerates differences between layers. The slab's free faces can set its gap. The melt's height is fixed by an assumed volume for each oxide, which the added thickness mostly repeats.", "note": "This is one small glass. Its step scatters from glass to glass by 0.6 to 1.2 V, depending on the layer, so only the mean of many is a prediction. A state's shares are as our DFT code divides it among the atoms, and another division would give other shares.", "caution": "Some of these results are doubtful; see the notes after them.", "zero_of_the_shifts": "The blank only adds HfO₂ to HfO₂, which should shift nothing, yet its vacuum step lies 0.26 ± 0.05 V from that of the stack with no layer, for an unknown cause. So the zero of these shifts is unsure by about that much, and those from the blank were mostly more negative than the measured ones.", "threshold_shift_of_all_cells_V": {"mean": -0.481, "standard_error": 0.098, "cells": 127, "mean_from_the_stack_with_no_layer": -0.208}, "r2SCAN": {"vacuum_step_hafnia_less_silica_eV": -2.694, "slab_gap_eV": 3.212, "highest_filled_state_shares": {"Si": 0.03, "O": 0.96, "Hf": 0.0, "P": 0.0, "Pr": 0.01}, "lowest_empty_state_shares": {"Si": 0.0, "O": 0.41, "Hf": 0.59, "P": 0.0, "Pr": 0.0}, "threshold_shift_V": 1.221, "largest_force_left_eV_per_angstrom": 0.077, "dopants": {"P": {"effective_coordination_number": 3.87, "oxygen_bond_angstrom": 1.536, "share_of_its_oxygens_on_Si": 0.19, "share_of_its_oxygens_on_Hf": 0.43}, "Pr": {"effective_coordination_number": 5.17, "oxygen_bond_angstrom": 2.379, "share_of_its_oxygens_on_Si": 0.33, "share_of_its_oxygens_on_Hf": 0.42}}, "Si_O_Si_bridges": 43, "oxygens_on_one_Si": 10, "O_O_bonds": 0}, "structure_from_the_learned_potentials": {"cell_angstrom": [10.5, 10.5, 30.0], "elements": "Si Si O O O O O Si O O Si O O O Si O O O Si O O Si Si O O O O Si O O O O Si O Si O Si O Si O O O O O Si O Si Si Si O O Si Si O O O O O O Si O O O O O Si O Si Si O Si O O O O Hf O Hf Hf Hf O O O O O O Hf Hf Hf O O O Hf Hf Hf O O O O O Hf O O O O Hf Hf O O Hf O Hf O O O Hf Hf O O O Hf Hf O O Hf O Hf Hf O Hf O Hf O O O O O O O O O O O O P O O O O O O O P O O Pr P P P P O Pr O O O O O O O O", "tags": "00011101010000001100100100011011000111101101111110000000010110110001011022212212211211211212211211212222111122221212121212111122212211111111222211111111111111111111111111", "positions_angstrom": [[7.484, 8.54, 6.104], [7.099, 0.85, 6.093], [1.597, 6.34, 5.762], [5.638, 0.834, 11.769], [5.694, 1.395, 16.759], [8.319, 0.079, 11.334], [4.735, 9.194, 8.771], [1.398, 8.009, 11.007], [6.748, 2.186, 5.226], [0.379, 0.609, 10.79], [2.865, 2.581, 6.229], [6.34, 3.605, 7.337], [8.898, 7.745, 6.151], [1.711, 3.65, 5.792], [1.023, 4.974, 6.404], [5.766, 0.5, 6.993], [1.426, 5.294, 14.793], [8.189, 4.82, 11.715], [5.43, 6.338, 5.868], [4.28, 2.982, 5.589], [7.212, 2.558, 10.846], [6.027, 9.98, 8.243], [9.657, 0.68, 7.923], [9.895, 2.885, 11.278], [5.428, 6.012, 7.483], [2.886, 7.628, 7.719], [1.308, 4.886, 8.006], [5.286, 0.343, 17.823], [1.409, 6.553, 10.256], [9.919, 5.189, 6.212], [6.633, 0.385, 9.416], [0.266, 5.089, 12.359], [6.574, 5.019, 8.12], [10.076, 2.051, 8.717], [5.82, 3.424, 5.796], [1.69, 2.861, 10.018], [7.008, 0.945, 10.869], [8.187, 3.308, 18.4], [0.023, 5.114, 13.964], [6.456, 7.503, 5.438], [3.36, 0.894, 10.237], [9.934, 4.979, 9.805], [7.07, 8.876, 7.652], [1.76, 8.032, 12.547], [6.881, 4.124, 11.082], [6.462, 4.833, 9.702], [9.713, 4.483, 11.313], [4.272, 1.626, 11.402], [9.69, 10.019, 10.573], [3.097, 2.569, 7.829], [2.08, 8.963, 5.633], [1.762, 10.338, 6.463], [2.645, 7.499, 6.114], [8.332, 1.097, 7.113], [2.472, 10.2, 7.907], [7.482, 9.965, 5.293], [10.321, 6.966, 8.162], [2.441, 8.823, 10.071], [4.007, 6.961, 5.425], [0.576, 5.864, 9.089], [5.072, 9.328, 17.164], [2.395, 1.121, 5.708], [9.367, 10.004, 8.981], [4.32, 2.988, 10.403], [0.201, 0.15, 6.793], [9.241, 6.435, 7.041], [7.943, 5.784, 7.733], [0.277, 2.108, 10.195], [3.154, 8.936, 8.641], [10.321, 8.6, 10.968], [3.106, 2.351, 9.436], [5.884, 4.93, 5.14], [5.557, 4.122, 22.843], [5.559, 7.622, 22.837], [8.084, 0.629, 23.038], [9.891, 7.268, 20.844], [8.082, 7.627, 23.034], [4.3, 0.622, 24.421], [5.309, 0.551, 20.734], [9.55, 4.125, 24.433], [2.83, 7.619, 23.028], [3.323, 3.219, 17.56], [9.446, 5.256, 20.602], [0.31, 0.635, 22.839], [3.484, 4.422, 13.175], [2.843, 4.242, 20.155], [4.302, 4.12, 24.426], [7.847, 3.835, 20.265], [9.888, 2.304, 18.177], [5.59, 2.374, 24.8], [1.201, 1.071, 18.947], [0.306, 4.122, 22.85], [9.55, 7.625, 24.421], [6.013, 7.489, 20.698], [0.753, 4.17, 20.632], [3.151, 2.368, 24.855], [1.644, 9.414, 21.204], [0.964, 3.609, 18.668], [0.342, 9.377, 24.784], [9.296, 0.484, 18.948], [1.719, 9.373, 23.316], [0.308, 7.621, 22.839], [2.834, 0.625, 23.03], [3.152, 9.37, 24.842], [4.251, 6.383, 20.838], [0.221, 0.591, 20.634], [4.713, 4.337, 20.865], [4.244, 2.254, 20.827], [8.401, 5.88, 24.854], [9.554, 0.626, 24.424], [5.561, 0.632, 22.841], [1.715, 2.372, 23.329], [8.008, 7.515, 20.0], [5.59, 9.373, 24.788], [6.444, 0.196, 19.015], [6.966, 5.875, 23.326], [2.777, 2.328, 19.262], [8.082, 4.126, 23.046], [0.109, 7.542, 19.008], [3.152, 5.875, 24.852], [2.844, 7.871, 20.633], [6.969, 9.377, 23.325], [9.696, 2.609, 20.391], [0.872, 8.588, 16.866], [8.096, 9.492, 19.415], [1.538, 2.281, 21.217], [4.299, 7.62, 24.416], [1.714, 5.87, 23.328], [8.403, 9.376, 24.852], [1.942, 4.361, 16.6], [0.341, 5.877, 24.8], [6.966, 2.376, 23.331], [4.431, 9.1, 20.738], [6.853, 9.469, 21.168], [5.902, 4.122, 19.336], [9.257, 1.852, 16.148], [6.733, 5.631, 21.256], [10.343, 3.897, 16.581], [9.569, 9.354, 20.864], [7.885, 3.954, 15.687], [8.403, 2.375, 24.86], [5.59, 5.874, 24.793], [0.342, 2.372, 24.803], [2.831, 4.121, 23.043], [6.011, 8.117, 17.412], [2.473, 2.945, 14.951], [3.999, 5.383, 16.214], [6.89, 2.312, 21.214], [3.509, 7.63, 15.118], [1.49, 6.188, 17.391], [5.8, 7.154, 16.168], [1.371, 6.21, 21.153], [4.492, 6.564, 15.393], [3.53, 1.967, 12.841], [9.84, 3.594, 14.21], [5.87, 3.602, 16.892], [1.232, 7.603, 17.938], [4.643, 5.387, 12.7], [9.232, 3.297, 15.62], [3.648, 3.028, 14.012], [4.993, 3.046, 14.644], [1.099, 7.763, 14.618], [5.566, 7.374, 18.656], [7.441, 8.595, 17.533], [5.226, 5.991, 14.11], [2.524, 8.003, 18.697], [9.75, 6.445, 14.36], [5.77, 4.411, 12.258], [4.242, 6.428, 11.78], [4.076, 0.692, 18.855]]}, "structure_after_r2SCAN": {"cell_angstrom": [10.5, 10.5, 30.0], "elements": "Si Si O O O O O Si O O Si O O O Si O O O Si O O Si Si O O O O Si O O O O Si O Si O Si O Si O O O O O Si O Si Si Si O O Si Si O O O O O O Si O O O O O Si O Si Si O Si O O O O Hf O Hf Hf Hf O O O O O O Hf Hf Hf O O O Hf Hf Hf O O O O O Hf O O O O Hf Hf O O Hf O Hf O O O Hf Hf O O O Hf Hf O O Hf O Hf Hf O Hf O Hf O O O O O O O O O O O O P O O O O O O O P O O Pr P P P P O Pr O O O O O O O O", "tags": "00011101010000001100100100011011000111101101111110000000010110110001011022212212211211211212211211212222111122221212121212111122212211111111222211111111111111111111111111", "positions_angstrom": [[7.484, 8.54, 6.104], [7.099, 0.85, 6.093], [1.597, 6.34, 5.762], [5.686, 0.804, 11.743], [5.766, 1.084, 16.809], [8.357, 0.035, 11.332], [4.735, 9.194, 8.771], [1.421, 7.983, 11.005], [6.748, 2.186, 5.226], [0.408, 0.581, 10.766], [2.865, 2.581, 6.229], [6.34, 3.605, 7.337], [8.898, 7.745, 6.151], [1.711, 3.65, 5.792], [1.023, 4.974, 6.404], [5.766, 0.5, 6.993], [1.489, 5.097, 14.825], [8.218, 4.78, 11.722], [5.43, 6.338, 5.868], [4.28, 2.982, 5.589], [7.284, 2.511, 10.798], [6.027, 9.98, 8.243], [9.657, 0.68, 7.923], [9.933, 2.855, 11.286], [5.428, 6.012, 7.483], [2.886, 7.628, 7.719], [1.308, 4.886, 8.006], [5.342, 0.011, 17.839], [1.447, 6.529, 10.253], [9.919, 5.189, 6.212], [6.668, 0.366, 9.404], [0.289, 5.015, 12.415], [6.574, 5.019, 8.12], [10.076, 2.051, 8.717], [5.82, 3.424, 5.796], [1.714, 2.829, 10.024], [7.06, 0.905, 10.853], [8.248, 2.956, 18.416], [0.06, 4.974, 14.019], [6.456, 7.503, 5.438], [3.398, 0.849, 10.173], [9.966, 4.977, 9.836], [7.07, 8.876, 7.652], [1.777, 8.008, 12.545], [6.94, 4.064, 11.054], [6.484, 4.804, 9.705], [9.748, 4.452, 11.33], [4.31, 1.55, 11.344], [9.723, 9.986, 10.558], [3.097, 2.569, 7.829], [2.08, 8.963, 5.633], [1.762, 10.338, 6.463], [2.645, 7.499, 6.114], [8.332, 1.097, 7.113], [2.472, 10.2, 7.907], [7.482, 9.965, 5.293], [10.321, 6.966, 8.162], [2.457, 8.812, 10.078], [4.007, 6.961, 5.425], [0.586, 5.866, 9.088], [5.164, 9.011, 17.142], [2.395, 1.121, 5.708], [9.38, 9.994, 8.973], [4.337, 2.951, 10.406], [0.201, 0.15, 6.793], [9.241, 6.435, 7.041], [7.943, 5.784, 7.733], [0.298, 2.086, 10.186], [3.154, 8.936, 8.641], [10.347, 8.562, 10.941], [3.125, 2.331, 9.426], [5.884, 4.93, 5.14], [5.572, 3.726, 22.865], [5.574, 7.227, 22.859], [8.1, 0.233, 23.06], [9.941, 6.901, 20.854], [8.097, 7.231, 23.056], [4.316, 0.226, 24.443], [5.309, 0.14, 20.753], [9.565, 3.729, 24.455], [2.846, 7.223, 23.05], [3.359, 2.878, 17.554], [9.497, 4.888, 20.615], [0.325, 0.239, 22.861], [3.557, 4.236, 13.207], [2.887, 3.854, 20.174], [4.317, 3.724, 24.448], [7.901, 3.462, 20.281], [9.927, 1.937, 18.167], [5.606, 1.978, 24.822], [1.239, 0.683, 18.962], [0.321, 3.727, 22.872], [9.566, 7.23, 24.444], [6.065, 7.101, 20.714], [0.8, 3.78, 20.649], [3.166, 1.972, 24.877], [1.666, 9.004, 21.234], [0.998, 3.208, 18.71], [0.357, 8.981, 24.806], [9.319, 0.136, 18.969], [1.734, 8.977, 23.338], [0.323, 7.225, 22.861], [2.85, 0.23, 23.052], [3.167, 8.974, 24.864], [4.306, 5.995, 20.835], [0.256, 0.216, 20.639], [4.761, 3.937, 20.866], [4.283, 1.861, 20.824], [8.416, 5.484, 24.876], [9.569, 0.23, 24.446], [5.576, 0.237, 22.863], [1.73, 1.977, 23.351], [8.063, 7.142, 20.014], [5.605, 8.978, 24.81], [6.473, -0.176, 19.051], [6.982, 5.479, 23.348], [2.816, 1.961, 19.241], [8.097, 3.73, 23.068], [0.235, 7.207, 19.06], [3.167, 5.479, 24.874], [2.886, 7.471, 20.666], [6.984, 8.981, 23.347], [9.728, 2.241, 20.42], [0.992, 8.249, 16.916], [8.135, 9.131, 19.441], [1.571, 1.886, 21.242], [4.314, 7.224, 24.438], [1.729, 5.474, 23.35], [8.418, 8.98, 24.874], [2.013, 4.061, 16.567], [0.356, 5.481, 24.822], [6.982, 1.98, 23.353], [4.454, 8.713, 20.793], [6.882, 9.084, 21.189], [5.936, 3.748, 19.325], [9.329, 1.609, 16.104], [6.775, 5.237, 21.274], [10.427, 3.618, 16.623], [9.598, 8.989, 20.884], [7.952, 3.726, 15.779], [8.418, 1.979, 24.882], [5.605, 5.478, 24.815], [0.358, 1.976, 24.825], [2.846, 3.726, 23.066], [6.1, 7.81, 17.422], [2.515, 2.719, 14.92], [4.103, 5.059, 16.232], [6.923, 1.96, 21.239], [3.581, 7.326, 15.201], [1.588, 5.831, 17.469], [5.892, 6.826, 16.206], [1.422, 5.815, 21.19], [4.578, 6.265, 15.428], [3.542, 1.805, 12.792], [9.879, 3.449, 14.251], [5.914, 3.289, 16.884], [1.351, 7.257, 17.973], [4.71, 5.204, 12.718], [9.298, 3.083, 15.651], [3.699, 2.817, 13.985], [5.032, 2.77, 14.642], [1.224, 7.575, 14.63], [5.644, 7.097, 18.684], [7.534, 8.27, 17.537], [5.318, 5.748, 14.139], [2.65, 7.645, 18.722], [9.824, 6.302, 14.474], [5.824, 4.238, 12.252], [4.281, 6.275, 11.848], [4.105, 0.31, 18.85]]}, "notes_on_the_results": {"known_limit": "Where our DFT code holds a lanthanide's 4f shell in the core, it uses pslibrary's PAW files with an added f projector. That projector was set by agreement with VASP, so a repeat in VASP isn't wholly independent. "}, "run_times": ["melt and quench of 2 cells with the learned potential PET-MAD, 64 runs (170 atoms): 2,153 to 7,219 s each on 4 vCPUs (AMD EPYC, Intel Xeon).", "r²SCAN relaxation in our DFT code, 128 runs (170 atoms): 154 to 1,458 s each on 16 vCPUs (AMD EPYC, Intel Xeon).", "HSE06 single point in our DFT code, 4 runs (170 atoms): 589 to 889 s each on 16 vCPUs (AMD EPYC, Intel Xeon)."]}